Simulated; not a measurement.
{"formula": "NiPt8", "space_group": "I4/mmm", "property": "plasma frequency and Fermi velocity", "method": {"name": "r²SCAN", "program": "The DFT code and BoltzTraP2 26.3.1", "known_error": "In our tests on 28 metals, its plasma frequencies missed the measured ones by 13% in the median and were mostly too high, most of all in the magnets Fe and FeSn, at 1.7 and 2.6 times the measured."}, "notes": ["BoltzTraP2 interpolated the bands from 949 irreducible k-points. The sums over the Fermi surface are at 300 K, without spin–orbit coupling, averaged over magnetic domains. The plasma frequency is Drude's, unscreened. All electrons are taken to have one mean free path λ, which isn't calculated. Correlations that make electrons heavier are left out.", "These are the figures of the magnetic order that is given, and can change much with that order.", "The remaining notes are on the crystal's structure and ground state.", "Another structure of this formula, one from OQMD in space group I4/mmm too but with its atoms arranged differently, lies 29 meV per atom below the crystal.", "r²SCAN can give a metal moments that are too large, or that the real one lacks, and can choose the wrong order."], "caution": "The crystal's structure or ground state is in some doubt; see the notes after the results.", "values": {"plasma_frequency_eV": 7.03, "rms_fermi_velocity_1e5_m_per_s": 5.68, "resistivity_times_mean_free_path_1e-16_ohm_m2": 6.23, "lowest_plasma_frequency_eV": 6.29, "highest_plasma_frequency_eV": 8.31, "resistivity_times_mean_free_path_along_best_axis_1e-16_ohm_m2": 4.25, "resistivity_times_mean_free_path_along_worst_axis_1e-16_ohm_m2": 8.11}, "structure": {"cell": {"a": 10.021, "c": 2.707}, "sites": [["Ni", "2a", 0, 0, 0], ["Pt", "8h", 0.3407, 0.3407, 0], ["Pt", "8i", 0.3313, 0, 0]], "relaxed_in": "r²SCAN", "starting_structure": "a calculated one from the Alexandria database"}, "ground_state": {"method": "r²SCAN", "program": "dft", "energy_above_hull_meV_per_atom": 30, "magnetic_order": "antiferromagnetic"}, "notes_on_the_results": {"notes": ["The plasma frequency is 6.29 eV in the ab plane and 8.31 along c, with a root mean square of 7.03. On their own k-mesh, these sums have 0.89 states per eV and atom at the Fermi level.", "The resistivity times λ is 8.11 × 10⁻¹⁶ Ω m² in the ab plane and 4.25 along c, with a harmonic mean of 6.23.", "The remaining notes are on the crystal's structure and ground state.", "In its magnetic order, a distortion shifts atoms by up to 0.02 Å, which is averaged out in the structure that is given."]}, "run_times": {"this_property": ["r²SCAN single point with band energies, 14 runs (18 atoms, 324 k-points, spin-polarised): from 49 s (bands at 68 k-points) to 2.5 min (bands at 160 k-points) on 16 vCPUs (AMD EPYC), summing to 23 min.", "BoltzTraP2, band interpolation and Boltzmann transport, 4 runs (18 atoms, 56 bands): from 20 s (68 irreducible k-points) to 37 s (949 irreducible k-points) on 4 vCPUs (Intel Xeon), summing to 99 s.", "Together these used 6.3 vCPU-hours."]}}